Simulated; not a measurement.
{"material": "amorphous SiO₂/largely crystalline HfO₂ with an oxide layer of 50% Nb and 50% Ti", "family": "dipole layers between amorphous silica and largely crystalline hafnia", "design": {"dopant": "Nb", "codopant": "Ti", "share": 50}, "added_cations_1e14_per_cm2": {"Nb": 3.63, "Ti": 3.63}, "method": "Learned potentials made this structure. NEP89 quenched the two films, and PET-MAD relaxed them, and then, with every mass set to 25 u, melted the middle of the stack at 5000 K, held it at 3200 K for 4.5 ps, cooled it to 1400 K in 9 ps and then to 100 K, and relaxed it. r²SCAN at 500 eV (PAW, Γ point, dipole correction) then relaxed it for up to 12 steps, towards 0.12 eV/Å. Atoms tagged 0 stayed where the potentials put them, and those tagged 2 moved as one body. The undoped stacks' and crystalline oxides' values were calculated beforehand in the DFT code, with the same PAW files. A threshold shift is the vacuum step of a blank, which is the same stack with a layer of HfO₂, less this stack's.", "check_against_measurements": "This method missed its check: for six elements, differences between mean shifts were 0.32 V off, where 0.25 was allowed and predicting no change gives 0.44. That supports a large change's direction, and not its size. The other quantities are unchecked. No measured shift was compared for Nb. Measured with Ti alone, in other stacks: about +0.25 V for 1 nm of its oxide (Maeng et al., Applied Physics Letters 96, 082905, 2010).", "limits": "There is no silicon channel, gate metal or fixed charge, and the layer was put at the interface by hand. The potentials have no explicit long-range electrostatics. PET-MAD's energies favour large dipoles more than r²SCAN's do, so it probably exaggerates differences between layers. The slab's free faces can set its gap. The melt's height is fixed by an assumed volume for each oxide, which the added thickness mostly repeats.", "note": "This is one small glass. Its step scatters from glass to glass by 0.6 to 1.2 V, depending on the layer, so only the mean of many is a prediction. A state's shares are as the DFT code divides it among the atoms, and another division would give other shares.", "zero_of_the_shifts": "The blank only adds HfO₂ to HfO₂, which should shift nothing, yet its vacuum step lies 0.26 ± 0.05 V from that of the stack with no layer, for an unknown cause. So the zero of these shifts is unsure by about that much, and those from the blank were mostly more negative than the measured ones. This layer's mean shift is negative from the blank and positive from the stack with no layer, so the calculation doesn't show which way it moves a threshold.", "threshold_shift_of_all_cells_V": {"mean": -0.101, "standard_error": 0.06, "cells": 127, "mean_from_the_stack_with_no_layer": 0.162}, "r2SCAN": {"vacuum_step_hafnia_less_silica_eV": -0.674, "slab_gap_eV": 2.644, "highest_filled_state_shares": {"O": 0.95, "Si": 0.0, "Hf": 0.05, "Nb": 0.0, "Ti": 0.0}, "lowest_empty_state_shares": {"O": 0.29, "Si": 0.0, "Hf": 0.01, "Nb": 0.56, "Ti": 0.13}, "threshold_shift_V": -0.97, "largest_force_left_eV_per_angstrom": 0.094, "dopants": {"Nb": {"effective_coordination_number": 4.64, "oxygen_bond_angstrom": 1.929, "share_of_its_oxygens_on_Si": 0.16, "share_of_its_oxygens_on_Hf": 0.53}, "Ti": {"effective_coordination_number": 4.02, "oxygen_bond_angstrom": 1.842, "share_of_its_oxygens_on_Si": 0.27, "share_of_its_oxygens_on_Hf": 0.4}}, "Si_O_Si_bridges": 44, "oxygens_on_one_Si": 8, "O_O_bonds": 0}, "structure_from_the_learned_potentials": {"cell_angstrom": [10.5, 10.5, 30.0], "elements": "O O O O O O Si Si Si O O O Si O Si Si Si Si O O O O O Si O O O Si O O Si O O O Si O O O Si O O Si O O O O O Si Si O Si O O O O O Si O O Si O Si O Si Si Si O O Si O O O O Hf Hf O Hf Hf O O Hf O O O Hf O O O O O O O Hf O Hf O O O O O Hf Hf O O O Hf Hf Hf O Hf O Hf O O O Hf O Hf O O O O O Hf O O O O O Hf O O Hf O Hf O O O Hf O O Hf Hf O Nb Ti O O O Ti O Ti O O Ti O O Nb O O O O Nb O Nb O O O O O", "tags": "11001100000011010001100001110101101101101100000100001011100001010101011112222112122221212122212121222122211211112112121221211112221211111111221211111111111111111111111111", "positions_angstrom": [[10.259, 5.638, 12.785], [3.241, 5.234, 10.821], [2.245, 6.961, 6.262], [9.739, 0.756, 5.475], [0.85, 1.128, 11.417], [7.266, 9.824, 10.185], [4.377, 3.445, 7.043], [8.325, 4.834, 6.824], [2.793, 5.748, 7.19], [3.972, 4.904, 6.411], [1.731, 2.239, 9.113], [9.006, 8.667, 5.803], [5.049, 10.464, 12.431], [3.867, 9.407, 12.758], [6.05, 4.673, 9.051], [7.755, 9.406, 11.681], [5.438, 9.182, 6.88], [8.047, 7.608, 6.6], [8.058, 1.578, 7.246], [2.804, 2.812, 11.45], [3.843, 7.697, 10.878], [2.16, 9.079, 8.012], [0.265, 2.458, 7.052], [9.608, 6.411, 8.834], [4.755, 3.789, 8.604], [6.868, 3.75, 10.111], [2.542, 7.077, 13.21], [0.206, 10.163, 11.55], [3.973, 8.956, 6.204], [8.161, 4.717, 12.006], [6.451, 1.424, 7.124], [7.141, 2.494, 12.638], [2.871, 4.511, 13.366], [10.213, 9.863, 7.682], [9.778, 4.823, 11.486], [0.205, 3.597, 10.983], [1.187, 9.284, 5.605], [5.571, 6.042, 9.749], [3.595, 4.13, 11.952], [9.506, 5.06, 7.936], [9.589, 5.936, 10.338], [2.697, 5.799, 14.314], [5.422, 9.258, 8.523], [1.712, 4.614, 7.662], [3.032, 2.526, 6.93], [6.487, 8.022, 6.473], [5.645, 2.652, 6.412], [3.988, 6.381, 9.959], [9.346, 2.083, 6.386], [3.34, 6.514, 8.503], [2.411, 8.58, 6.477], [6.914, 4.845, 7.67], [6.548, 9.843, 12.681], [8.411, 7.38, 8.209], [0.525, 9.398, 10.169], [9.134, 10.239, 11.898], [1.396, 2.467, 10.71], [0.404, 7.352, 8.606], [8.251, 6.157, 5.887], [1.647, 2.975, 7.684], [6.047, 0.08, 6.32], [3.875, 7.831, 12.493], [5.942, 1.275, 8.657], [6.802, 3.762, 11.731], [10.173, 9.781, 6.061], [5.88, 10.419, 9.565], [8.738, 3.546, 5.902], [4.933, 0.294, 10.834], [0.667, 8.96, 8.626], [5.224, 4.112, 12.108], [7.282, 8.252, 15.589], [4.888, 1.13, 13.513], [7.497, 1.248, 15.297], [2.038, 4.467, 22.992], [9.036, 4.461, 22.998], [0.287, 0.326, 22.701], [0.292, 7.051, 24.094], [7.108, 3.348, 20.209], [5.482, 4.457, 20.857], [7.29, 5.576, 22.714], [0.313, 7.299, 20.5], [7.29, 0.327, 22.708], [5.541, 5.907, 24.525], [0.271, 3.047, 22.51], [3.788, 1.798, 24.094], [9.03, 3.981, 20.858], [2.037, 0.658, 24.511], [6.972, 8.311, 18.571], [5.535, 3.095, 24.478], [2.224, 0.227, 16.939], [2.047, 8.351, 24.457], [3.806, 8.3, 22.505], [0.283, 1.799, 24.093], [3.946, 5.821, 15.348], [3.796, 7.053, 24.093], [2.798, 3.068, 16.376], [9.042, 8.348, 24.471], [0.756, 3.785, 17.925], [2.042, 5.911, 24.517], [2.03, 3.097, 24.46], [5.542, 9.712, 22.989], [1.322, 5.724, 17.48], [9.038, 0.653, 24.518], [3.791, 0.327, 22.699], [5.546, 8.349, 24.468], [7.51, 8.459, 20.436], [6.498, 9.439, 17.112], [5.541, 4.462, 23.001], [4.063, 9.69, 18.613], [4.851, 1.354, 18.946], [10.342, 1.577, 16.782], [4.558, 4.173, 16.746], [5.533, 0.652, 24.516], [6.007, 0.792, 17.454], [2.022, 4.308, 20.845], [7.286, 1.799, 24.1], [0.219, 8.82, 19.275], [9.037, 9.712, 22.991], [2.08, 9.777, 20.898], [9.045, 5.905, 24.522], [3.796, 3.048, 22.512], [0.346, 5.754, 19.224], [3.794, 5.575, 22.709], [3.832, 8.523, 20.375], [6.024, 1.675, 20.403], [5.613, 9.356, 20.901], [0.275, 9.046, 15.871], [9.029, 3.096, 24.476], [7.284, 3.046, 22.515], [2.04, 9.716, 22.985], [8.858, 7.063, 20.681], [0.288, 5.573, 22.708], [3.758, 5.346, 20.149], [8.373, 3.592, 16.486], [0.286, 10.467, 20.324], [5.25, 3.269, 18.344], [8.513, 9.945, 17.04], [4.845, 8.473, 16.286], [5.799, 6.902, 15.093], [8.91, 9.894, 20.881], [0.286, 8.298, 22.508], [7.294, 7.052, 24.1], [0.309, 3.702, 20.022], [7.296, 8.297, 22.51], [3.069, 9.059, 16.974], [8.607, 6.549, 13.173], [7.633, 4.823, 18.811], [2.125, 7.651, 17.641], [5.102, 7.12, 13.219], [9.098, 8.31, 16.2], [7.386, 5.942, 14.288], [6.3, 2.066, 14.251], [0.854, 9.339, 12.82], [0.421, 1.729, 19.504], [7.929, 5.215, 17.182], [2.611, 8.801, 15.091], [1.396, 6.153, 15.261], [1.705, 2.048, 17.47], [9.309, 6.643, 16.98], [3.151, 5.187, 18.15], [2.902, 1.921, 18.89], [4.847, 6.944, 19.837], [0.998, 8.25, 14.344], [2.402, 6.963, 20.575], [8.511, 1.693, 16.972], [8.168, 2.111, 18.726], [9.561, 7.652, 14.352], [6.132, 5.615, 16.68], [8.053, 7.835, 11.978], [5.484, 3.298, 15.224]]}, "structure_after_r2SCAN": {"cell_angstrom": [10.5, 10.5, 30.0], "elements": "O O O O O O Si Si Si O O O Si O Si Si Si Si O O O O O Si O O O Si O O Si O O O Si O O O Si O O Si O O O O O Si Si O Si O O O O O Si O O Si O Si O Si Si Si O O Si O O O O Hf Hf O Hf Hf O O Hf O O O Hf O O O O O O O Hf O Hf O O O O O Hf Hf O O O Hf Hf Hf O Hf O Hf O O O Hf O Hf O O O O O Hf O O O O O Hf O O Hf O Hf O O O Hf O O Hf Hf O Nb Ti O O O Ti O Ti O O Ti O O Nb O O O O Nb O Nb O O O O O", "tags": "11001100000011010001100001110101101101101100000100001011100001010101011112222112122221212122212121222122211211112112121221211112221211111111221211111111111111111111111111", "positions_angstrom": [[10.306, 5.693, 12.781], [3.29, 5.32, 10.846], [2.245, 6.961, 6.262], [9.739, 0.756, 5.475], [0.894, 1.187, 11.409], [7.296, 9.845, 10.162], [4.377, 3.445, 7.043], [8.325, 4.834, 6.824], [2.793, 5.748, 7.19], [3.972, 4.904, 6.411], [1.731, 2.239, 9.113], [9.006, 8.667, 5.803], [5.131, 10.571, 12.444], [3.956, 9.501, 12.727], [6.05, 4.673, 9.051], [7.812, 9.481, 11.663], [5.438, 9.182, 6.88], [8.047, 7.608, 6.6], [8.058, 1.578, 7.246], [2.831, 2.898, 11.446], [3.942, 7.785, 10.824], [2.16, 9.079, 8.012], [0.265, 2.458, 7.052], [9.608, 6.411, 8.834], [4.755, 3.789, 8.604], [6.885, 3.766, 10.105], [2.673, 7.192, 13.15], [0.25, 10.228, 11.523], [3.973, 8.956, 6.204], [8.187, 4.744, 12.014], [6.451, 1.424, 7.124], [7.186, 2.522, 12.623], [2.947, 4.614, 13.384], [10.213, 9.863, 7.682], [9.789, 4.862, 11.503], [0.238, 3.655, 10.982], [1.187, 9.284, 5.605], [5.598, 6.062, 9.718], [3.637, 4.202, 11.964], [9.506, 5.06, 7.936], [9.584, 5.958, 10.339], [2.814, 5.948, 14.271], [5.422, 9.258, 8.523], [1.712, 4.614, 7.662], [3.032, 2.526, 6.93], [6.487, 8.022, 6.473], [5.645, 2.652, 6.412], [4.029, 6.438, 9.946], [9.346, 2.083, 6.386], [3.34, 6.514, 8.503], [2.411, 8.58, 6.477], [6.914, 4.845, 7.67], [6.628, 9.942, 12.679], [8.411, 7.38, 8.209], [0.529, 9.438, 10.148], [9.181, 10.328, 11.87], [1.428, 2.527, 10.711], [0.404, 7.352, 8.606], [8.251, 6.157, 5.887], [1.647, 2.975, 7.684], [6.047, 0.08, 6.32], [4.002, 7.934, 12.44], [5.942, 1.275, 8.657], [6.843, 3.794, 11.727], [10.173, 9.781, 6.061], [5.896, 10.425, 9.563], [8.738, 3.546, 5.902], [5.001, 0.373, 10.841], [0.667, 8.96, 8.626], [5.268, 4.16, 12.108], [7.442, 8.46, 15.598], [4.952, 1.222, 13.541], [7.523, 1.374, 15.345], [2.244, 4.971, 22.913], [9.241, 4.964, 22.919], [0.492, 0.829, 22.621], [0.498, 7.554, 24.014], [7.302, 3.788, 20.183], [5.697, 4.951, 20.768], [7.496, 6.08, 22.634], [0.522, 7.71, 20.466], [7.496, 0.831, 22.628], [5.747, 6.41, 24.445], [0.477, 3.551, 22.43], [3.994, 2.301, 24.014], [9.221, 4.47, 20.8], [2.242, 1.161, 24.431], [7.158, 8.584, 18.522], [5.741, 3.599, 24.399], [2.338, 0.519, 16.863], [2.253, 8.854, 24.377], [4.012, 8.803, 22.426], [0.489, 2.302, 24.013], [4.071, 6.042, 15.283], [4.002, 7.556, 24.014], [2.874, 3.399, 16.339], [9.248, 8.851, 24.391], [0.906, 4.144, 17.899], [2.248, 6.414, 24.437], [2.236, 3.601, 24.38], [5.748, 10.216, 22.91], [1.449, 6.047, 17.437], [9.244, 1.156, 24.439], [3.997, 0.831, 22.619], [5.752, 8.852, 24.389], [7.724, 8.907, 20.369], [6.644, 9.709, 17.09], [5.747, 4.965, 22.922], [4.323, 10.029, 18.443], [5.107, 1.68, 18.977], [10.437, 1.842, 16.86], [4.672, 4.438, 16.718], [5.739, 1.156, 24.437], [6.474, 1.095, 17.657], [2.224, 4.756, 20.779], [7.492, 2.302, 24.021], [0.441, 9.232, 19.238], [9.243, 10.215, 22.912], [2.31, 10.255, 20.817], [9.251, 6.409, 24.443], [4.002, 3.552, 22.433], [0.548, 6.158, 19.206], [4.0, 6.078, 22.629], [4.025, 8.968, 20.293], [6.18, 2.154, 20.458], [5.805, 9.855, 20.781], [0.397, 9.279, 15.782], [9.235, 3.599, 24.397], [7.49, 3.549, 22.436], [2.246, 10.22, 22.906], [9.064, 7.529, 20.66], [0.494, 6.077, 22.628], [3.944, 5.795, 20.084], [8.427, 3.804, 16.432], [0.499, 10.892, 20.262], [5.44, 3.546, 18.284], [8.697, 10.169, 17.032], [5.004, 8.806, 16.151], [5.912, 7.159, 15.068], [9.106, 10.361, 20.796], [0.492, 8.802, 22.428], [7.5, 7.556, 24.021], [0.498, 4.136, 20.002], [7.502, 8.8, 22.431], [3.208, 9.384, 16.871], [8.737, 6.702, 13.201], [7.821, 5.177, 18.696], [2.292, 7.975, 17.574], [5.251, 7.256, 13.162], [9.241, 8.554, 16.205], [7.524, 6.133, 14.347], [6.36, 2.19, 14.278], [0.951, 9.412, 12.75], [0.673, 2.162, 19.47], [8.064, 5.484, 17.048], [2.731, 9.015, 15.012], [1.518, 6.358, 15.205], [1.817, 2.361, 17.464], [9.54, 6.85, 16.918], [3.319, 5.522, 18.112], [3.116, 2.153, 18.778], [5.005, 7.395, 19.729], [1.128, 8.395, 14.315], [2.597, 7.419, 20.553], [8.584, 1.952, 17.042], [8.403, 2.512, 18.779], [9.686, 7.826, 14.315], [6.222, 5.881, 16.641], [8.13, 7.918, 11.954], [5.558, 3.465, 15.22]]}, "run_times": ["melt and quench of 2 cells with the learned potential PET-MAD, 64 runs (170 atoms): 3,146 to 6,176 s each on 4 vCPUs (AMD EPYC, Intel Xeon).", "r²SCAN relaxation, 128 runs (170 atoms): 121 to 944 s each on 16 vCPUs (AMD EPYC, Intel Xeon).", "HSE06 single point, 4 runs (170 atoms): 525 to 1,645 s each on 16 vCPUs (AMD EPYC, Intel Xeon)."]}